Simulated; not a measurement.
{"formula": "Rb3KVCl6", "space_group": "R-3c", "property": "a calculation that gave no result", "of": {"calculation": "magnetocrystalline anisotropy", "settings": {"functional": "r2SCAN", "self-consistent": false}}, "method": {"name": "magnetocrystalline anisotropy, for the crystal as relaxed in r²SCAN+U+rVV10 (U = 1 eV on V)", "program": "dft"}, "notes": ["The remaining notes are on the crystal's structure and ground state.", "In our tests on five chlorides and bromides, the gap in r²SCAN with a U was up to 1.5 eV too narrow.", "r²SCAN+U+rVV10 can choose the wrong magnetic order, or give one to a crystal that really has none."], "caution": "The crystal's structure or ground state is in some doubt; see the notes after the results.", "structure": {"cell": {"a": 12.23, "c": 14.894}, "sites": [["Rb", "18e", 0.3709, 0, 0.25], ["K", "6a", 0, 0, 0.25], ["V", "6b", 0, 0, 0], ["Cl", "36f", 0.0241, 0.1789, 0.4006]], "relaxed_in": "r²SCAN+U+rVV10 (U = 1 eV on V)", "starting_structure": "a guess, made by putting other elements into another crystal's structure, and relaxing or resizing it with learned potentials"}, "ground_state": {"method": "r²SCAN+U+rVV10", "program": "dft", "energy_above_hull_meV_per_atom": 0, "magnetic_order": "antiferromagnetic", "kind_of_order_is_decided_in_this_method": false}, "notes_on_the_results": {"notes": ["The anisotropy is not settled, since the spins' response to spin–orbit coupling comes out unstable in second variation. Self-consistent runs, which don't need that response, weren't made. An unstable response may be the method's fault, or the calculated collinear order may be no minimum.", "The remaining notes are on the crystal's structure and ground state.", "The magnetic order is undecided, since the lowest states are too close to rank with confidence. The spins lie 7.4 Å or more apart and hardly couple, so they would be paramagnetic at all but the lowest temperatures.", "The gap depends on the order: in r²SCAN+U+rVV10 and on the same k-points, another state, with a net moment of 3.0 μB per formula unit, has a gap that is 0.07 eV narrower."]}, "run_times": {"this_calculation": ["r²SCAN single point with force-theorem magnetic anisotropy, stopped by an error, 3 runs (22 atoms, 3×3×3 k-mesh, spin-polarised): 55 to 71 s each on 16 vCPUs (Intel Xeon), summing to 3.1 min.", "r²SCAN single point (22 atoms, 3×3×3 k-mesh, spin-polarised): 26 s on 16 vCPUs (Intel Xeon).", "pymatgen, Ewald sums of magnetic dipoles: 1 s on 4 vCPUs (AMD EPYC).", "Together these used 57 vCPU-minutes."]}}